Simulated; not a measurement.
{"title": "The residual resistivity of Ru2Al3 (Os2Al3 type) with vacancies on sites of Ru, 3.0 for each 100 of all its sites, which is 8% of its Ru sites", "composition, at.%": {"Al": 61.9, "Ru": 38.1}, "the perfect crystal": "Ru2Al3 (Os2Al3 type), I4/mmm (139)", "series": ["The residual resistivity of Ru2Al3 (Os2Al3 type) with vacancies on sites of Ru", "The residual resistivity of Ru2Al3 (Os2Al3 type) with defects, about 3 for each 100 of all the crystal's sites", "The residual resistivity of aluminides with vacancies on sites of the other element, about 3 for each 100 of all the crystal's sites"], "method": "The Kubo–Greenwood formula, summed by our own script on the levels and velocities of plane-wave PAW DFT in VASP 6.6.1, in r²SCAN, PBEsol and LDA, all on structures that PBEsol relaxed at 400 eV on 2×2×2 k-points. Each method has one self-consistent run on each cell, on 8 other inequivalent k-points, at 400 eV, with a Gaussian smearing of 0.1 eV and the PBE PAW datasets Al and Ru. The runs have no spin, and no moments were tried. A periodic cell conducts perfectly by itself, so each one's conductivity, as a mean over directions, was summed with an added scattering rate η of 0.1 to 0.5 eV (a Lorentzian's half width), and fitted to 1/(ρ + aη) + cη. The result is the cells' mean ρ, and the extrapolation is our own. The atoms are at rest, so it leaves out phonons, as well as grain boundaries, surfaces, spin–orbit coupling and localisation beyond the cell.", "structures found by": "Three supercells of different shapes each had 120 Al and 80 Ru sites. In each, 6 random Ru atoms were taken out. Each cell was shaken and relaxed on the learned potential PET-MAD, and PBEsol then relaxed its atoms and its cell. The disorder is frozen in, and wasn't annealed. We didn't calculate whether the crystal would hold so much, or would hold it in this form, so a real film may instead have other defects, clusters or a second phase.", "our tests": "We compared about 680 of our results with about 3 defects for each 100 sites, in PBEsol, with the dilute limit by another method and program, which they needn't match exactly. In hosts with ample carriers, about 530 defects with no spin gave a median of 0.99 times that limit, with four fifths between 0.78 and 1.22 times, and all between 0.3 and 2.5. Another 70 weak scatterers, whose limit is under 5 µΩ·cm, gave 0.8 to 2.3 times, and 34 that were run with spin 0.2 to 1.9. In semimetals and other hosts with few carriers, 46 gave 0.1 to 3.3 times. That leaves out the cases that we call unresolved and ten whose guests lay in another place, and no larger amount was compared. The functionals share these errors, so their spread is no bound on them.", "lab check": "This method narrowly passed its lab check on crystals. r²SCAN (or PBEsol, for three with moments) was off by a factor of 1.32 on average, where our limit for passing is 1.35, against the measured residual resistivities of 21 crystals with 2 to 26% of vacancies or solutes. It gave 0.6 to 1.3 times the measured value, but 3.5 times for one nitride whose perfect crystal is unstable. It put in the right order all ten pairs that differ only in amount, and whose measured values differ by over 20%. None had interstitials or exchanged atoms, and none was of NiAl, TiN, Ru, Mo, Rh or Ir.", "results": {"r²SCAN": {"the residual resistivity, in µΩ·cm": 67.2, "the same from each cell alone, µΩ·cm": [67.2, 56.3, 78.0], "the same from η of 0.2 to 0.6 eV, µΩ·cm": 76.9, "the same for the perfect crystal, which should give zero, µΩ·cm": 1.3, "states at the Fermi level, per eV and atom": 0.28, "the perfect crystal's states there": 0.24}, "PBEsol": {"the residual resistivity, in µΩ·cm": 64.8, "the same from each cell alone, µΩ·cm": [68.2, 51.4, 74.9], "the same from η of 0.2 to 0.6 eV, µΩ·cm": 74.8, "the same for the perfect crystal, which should give zero, µΩ·cm": 1.5, "states at the Fermi level, per eV and atom": 0.31, "the perfect crystal's states there": 0.26}, "LDA": {"the residual resistivity, in µΩ·cm": 64.9, "the same from each cell alone, µΩ·cm": [68.7, 51.4, 74.7], "the same from η of 0.2 to 0.6 eV, µΩ·cm": 74.8, "the same for the perfect crystal, which should give zero, µΩ·cm": 1.5, "states at the Fermi level, per eV and atom": 0.31, "the perfect crystal's states there": 0.26}}, "the methods' range, as % of their mean": 4, "the resistivity over the number of defects for each 100 of all the sites, µΩ·cm": {"r²SCAN": 22, "PBEsol": 22, "LDA": 22}, "each element's rough share of the states at the Fermi level within the atoms' spheres, in r²SCAN, %": {"Al": 10, "Ru": 90}, "the relaxed cells, in PBEsol": {"density, g/cm³": 6.62, "the perfect crystal's density, g/cm³": 6.97, "swelling over the perfect crystal with as many sites, % by volume (unsure by 0.5 points or more)": -0.3, "the largest principal strain of any cell against the perfect crystal, at equal volumes, % (unsure by up to 2 points)": 0.9, "rms move of the atoms from their sites, Å": 0.06, "shortest and typical distance from an atom of the first element to the nearest of the second, Å": {"Ru–Ru": [2.91, 3.01], "Ru–Al": [2.45, 2.5], "Al–Al": [2.61, 2.7]}}, "the first cell": {"vectors, Å": [[12.254, -6.126, 0.002], [-6.13, -12.257, 0.001], [-0.001, 0.002, -14.301]], "atoms, Å": [["Al", 4.58, -16.86, -7.16], ["Al", 4.61, -16.83, -9.92], ["Al", 4.59, -16.85, -4.38], ["Al", -1.53, -13.77, -7.16], ["Al", -1.55, -13.83, -9.91], ["Al", -1.52, -13.79, -4.37], ["Al", 1.53, -13.77, -7.12], ["Al", 1.54, -13.78, -9.94], ["Al", 1.54, -13.79, -4.37], ["Al", 3.06, -15.33, -0.01], ["Al", 3.05, -15.34, -2.77], ["Al", 3.14, -15.24, -11.58], ["Al", 4.6, -13.79, -7.11], ["Al", 4.58, -13.77, -9.8], ["Al", 4.6, -13.8, -4.37], ["Al", 6.15, -15.36, -0.02], ["Al", 6.14, -15.34, -2.78], ["Al", 6.05, -15.25, -11.58], ["Al", 7.66, -13.78, -7.12], ["Al", 7.65, -13.79, -9.92], ["Al", 7.66, -13.78, -4.37], ["Al", -4.59, -10.74, -7.16], ["Al", -4.6, -10.68, -9.96], ["Al", -4.6, -10.76, -4.38], ["Al", -3.1, -12.26, -0.01], ["Al", -3.08, -12.29, -2.79], ["Al", -3.04, -12.25, -11.5], ["Al", -1.54, -10.74, -7.13], ["Al", -1.49, -10.67, -9.93], ["Al", -1.55, -10.74, -4.37], ["Al", 0.01, -12.25, -0.03], ["Al", -0.01, -12.26, -2.77], ["Al", 0.05, -12.19, -11.58], ["Al", 1.53, -10.73, -7.1], ["Al", 1.52, -10.72, -9.8], ["Al", 1.54, -10.72, -4.36], ["Al", 3.05, -12.26, 0.0], ["Al", 3.08, -12.26, -2.77], ["Al", 3.05, -12.26, -11.63], ["Al", 4.6, -10.72, -7.14], ["Al", 4.56, -10.76, -9.92], ["Al", 4.6, -10.71, -4.37], ["Al", 6.15, -12.23, -0.03], ["Al", 6.14, -12.24, -2.77], ["Al", 6.05, -12.33, -11.58], ["Al", 7.64, -10.72, -7.16], ["Al", 7.65, -10.76, -9.95], ["Al", 7.66, -10.69, -4.38], ["Al", -3.09, -9.22, -0.03], ["Al", -3.08, -9.21, -2.78], ["Al", -2.99, -9.11, -11.57], ["Al", -1.55, -7.65, -7.11], ["Al", -1.51, -7.67, -9.8], ["Al", -1.54, -7.65, -4.36], ["Al", 0.0, -9.18, -0.01], ["Al", -0.02, -9.19, -2.78], ["Al", 0.01, -9.18, -11.64], ["Al", 1.54, -7.66, -7.13], ["Al", 1.52, -7.67, -9.94], ["Al", 1.52, -7.66, -4.36], ["Al", 3.05, -9.18, -0.02], ["Al", 3.08, -9.17, -2.77], ["Al", 2.99, -9.27, -11.58], ["Al", 4.6, -7.65, -7.15], ["Al", 4.57, -7.67, -9.95], ["Al", 4.59, -7.64, -4.38], ["Al", 6.16, -9.17, 0.0], ["Al", 6.1, -9.17, -2.76], ["Al", 6.11, -9.21, -11.51], ["Al", 7.64, -7.64, -7.18], ["Al", 7.62, -7.63, -9.94], ["Al", 7.68, -7.68, -4.38], ["Al", 9.16, -9.18, -14.27], ["Al", 9.24, -9.19, -2.76], ["Al", 9.17, -9.19, -11.51], ["Al", 10.71, -7.64, -7.19], ["Al", 10.7, -7.65, -9.94], ["Al", 10.8, -7.74, -4.46], ["Al", 9.16, -12.23, -0.01], ["Al", 9.19, -12.21, -2.79], ["Al", -3.01, -6.21, -11.57], ["Al", -1.54, -4.61, -7.16], ["Al", -1.56, -4.63, -9.94], ["Al", -1.46, -4.51, -4.45], ["Al", -0.01, -6.14, -0.01], ["Al", 0.0, -6.09, -2.78], ["Al", -0.06, -6.19, -11.56], ["Al", 1.54, -4.58, -7.16], ["Al", 1.58, -4.58, -9.91], ["Al", 1.44, -4.51, -4.45], ["Al", 3.08, -6.11, -0.01], ["Al", 3.02, -6.12, -2.79], ["Al", 3.11, -6.07, -11.55], ["Al", 4.61, -4.62, -7.09], ["Al", 4.44, -4.43, -9.69], ["Al", 4.61, -4.6, -4.36], ["Al", 6.13, -6.12, -14.29], ["Al", 6.15, -6.15, -2.77], ["Al", 6.03, -6.03, -11.55], ["Al", 7.67, -4.62, -7.14], ["Al", 7.65, -4.55, -9.95], ["Al", 7.67, -4.61, -4.38], ["Al", 9.17, -6.13, -14.29], ["Al", 9.22, -6.14, -2.78], ["Al", 9.19, -6.11, -11.51], ["Al", 0.0, -3.05, -14.26], ["Al", -0.02, -3.06, -2.64], ["Al", 0.01, -3.08, -11.49], ["Al", 1.55, -1.53, -7.18], ["Al", 1.65, -1.63, -9.9], ["Al", 1.43, -1.6, -4.46], ["Al", 3.06, -3.05, -0.05], ["Al", 3.02, -3.05, -2.8], ["Al", 3.23, -3.22, -11.76], ["Al", 6.11, -3.08, -0.02], ["Al", 0.02, -15.31, -2.78], ["Al", 6.05, -3.1, -11.56], ["Al", -6.1, -12.26, -14.27], ["Al", 12.23, -6.15, -2.77], ["Al", 0.04, -0.02, -11.5], ["Ru", 4.61, -16.85, -12.8], ["Ru", 4.59, -16.85, -1.49], ["Ru", -1.51, -13.75, -12.84], ["Ru", -1.54, -13.81, -1.52], ["Ru", 1.51, -13.8, -12.81], ["Ru", 1.55, -13.78, -1.49], ["Ru", 3.06, -15.32, -5.63], ["Ru", 3.06, -15.32, -8.63], ["Ru", 4.61, -13.8, -1.5], ["Ru", 6.13, -15.32, -5.62], ["Ru", 6.14, -15.32, -8.62], ["Ru", 7.65, -13.79, -12.82], ["Ru", 7.66, -13.78, -1.49], ["Ru", -4.59, -10.7, -12.76], ["Ru", -4.6, -10.75, -1.52], ["Ru", -3.08, -12.3, -5.65], ["Ru", -3.04, -12.24, -8.7], ["Ru", -1.53, -10.7, -12.82], ["Ru", -1.53, -10.72, -1.49], ["Ru", 0.0, -12.26, -5.62], ["Ru", -0.01, -12.26, -8.64], ["Ru", 1.53, -10.72, -1.52], ["Ru", 3.07, -12.25, -5.6], ["Ru", 3.06, -12.26, -8.59], ["Ru", 4.59, -10.74, -12.82], ["Ru", 4.58, -10.73, -1.48], ["Ru", 6.13, -12.25, -5.61], ["Ru", 6.13, -12.25, -8.63], ["Ru", 7.65, -10.76, -12.77], ["Ru", 7.66, -10.7, -1.52], ["Ru", -3.07, -9.2, -5.62], ["Ru", -3.06, -9.19, -8.63], ["Ru", -1.55, -7.65, -1.52], ["Ru", -0.01, -9.2, -5.61], ["Ru", 0.0, -9.19, -8.57], ["Ru", 1.55, -7.64, -12.81], ["Ru", 1.51, -7.66, -1.5], ["Ru", 3.06, -9.18, -5.62], ["Ru", 3.06, -9.2, -8.64], ["Ru", 4.57, -7.67, -12.78], ["Ru", 4.59, -7.63, -1.49], ["Ru", 6.11, -9.18, -5.65], ["Ru", 6.11, -9.19, -8.69], ["Ru", 7.63, -7.63, -12.76], ["Ru", 7.67, -7.66, -1.51], ["Ru", 9.19, -9.19, -5.68], ["Ru", 9.18, -9.19, -8.67], ["Ru", 10.73, -7.66, -12.75], ["Ru", 10.72, -7.65, -1.44], ["Ru", -3.05, -6.1, -5.61], ["Ru", 9.17, -12.26, -8.63], ["Ru", -1.55, -4.6, -12.77], ["Ru", -1.54, -4.61, -1.44], ["Ru", -0.01, -6.13, -5.64], ["Ru", 0.02, -6.1, -8.63], ["Ru", 1.5, -4.62, -12.81], ["Ru", 1.54, -4.59, -1.47], ["Ru", 3.04, -6.09, -5.62], ["Ru", 3.05, -6.16, -8.63], ["Ru", 4.59, -4.59, -1.55], ["Ru", 6.14, -6.14, -5.63], ["Ru", 6.08, -6.08, -8.68], ["Ru", 7.66, -4.57, -12.78], ["Ru", 7.65, -4.6, -1.5], ["Ru", 9.21, -6.15, -5.64], ["Ru", 9.18, -6.11, -8.69], ["Ru", -0.01, -3.07, -8.68], ["Ru", 1.58, -1.57, -12.76], ["Ru", 1.52, -1.53, -1.48], ["Ru", 3.08, -3.06, -5.65], ["Ru", 6.13, -3.06, -5.63], ["Ru", 0.02, -15.29, -8.61], ["Ru", 12.25, -6.12, -5.67], ["Ru", 0.03, -0.03, -8.69]]}, "run_times": ["relaxations with the learned potential PET-MAD, and not DFT, 4 runs (194 to 200 atoms): 21 to 33 s each on 4 vCPUs (AMD EPYC, Intel Xeon).", "PBEsol relaxation, in VASP, 4 runs (194 to 200 atoms): 386 to 1,366 s each on 32 vCPUs (AMD EPYC, Intel Xeon).", "r²SCAN single point with optical matrix elements, in VASP, 6 runs (194 to 200 atoms): 910 to 2,222 s each on 32 vCPUs (AMD EPYC).", "PBEsol single point with optical matrix elements, in VASP, 6 runs (194 to 200 atoms): 761 to 1,233 s each on 32 vCPUs (AMD EPYC).", "LDA single point with optical matrix elements, in VASP, 6 runs (194 to 200 atoms): 733 to 1,267 s each on 32 vCPUs (AMD EPYC)."]}